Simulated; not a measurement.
{"material": "amorphous Be₀.₆Mg₀.₄O₀.₇₃N₀.₁₈ on monolayer MoS₂", "family": "amorphous insulators on monolayer channels", "design": {"channel": "MoS2", "host": "Be", "guest": "Mg", "share": 0.4, "nitrogen": 0.2}, "what": "one cell of amorphous Be₀.₆Mg₀.₄O₀.₇₃N₀.₁₈", "formula": "Be46Mg31N14O56", "method": "Quenched from the melt with the learned potential PET-MAD, which also gave the vibrations, and relaxed with its cell in r²SCAN (our DFT code). The gap with vibrations is from one snapshot, so its difference from the gap at rest is noisy. A gap is at Γ. It passes over one filled level for every 20 anions, and up to as many empty ones that are spread over fewer than ten atoms. The optical permittivity is from r²SCAN in VASP.", "check_against_measurements": {"summary": "This method failed its check, against 20 barriers for holes by photoemission on MoS₂ and WS₂ of one or more layers. A change of insulator was 1.31 eV off (root mean square), where 0.5 was allowed and predicting no change gives 1.28. The values were 1.0 eV off, and the worst, one each of TiO₂ and ZnO, 2.5 eV. Three changes of channel on silica were 0.95 eV off, against 0.57. Six conduction edges by internal photoemission were from 0.4 eV too low to 1.4 eV too high. These figures are from before hydrogen was tethered to the anions in the melt. The channel's gap, which the barrier for electrons subtracts, is unchecked, as are the density, the permittivity and the bonds.", "properties": {}}, "caveats": ["By our own rule, a cell is partly crystallised if its cations' strongest Bragg peak is over half a perfect crystal's. Glassy ones have 0.15 to 0.4 of it, and some lie between.", "The hybrid's gaps of these glasses can miss those of real films by about 2 eV either way. Silica's is 9.9 eV against a measured 8.9 (Afanas'ev and Stesmans, 2000)."], "quench_ps": 14.1, "partly_crystallised": false, "density_g_cm3": 2.525, "optical_permittivity_zz": 3.027, "gap_ev": {"r2scan": 3.376, "hse06": 4.197, "dielectric_dependent_pbe0": 5.583, "dielectric_dependent_pbe0_with_vibrations": 5.405}, "cations": {"Be": {"anions_around": 3.283, "median_bond_angstrom": 1.604}, "Mg": {"anions_around": 4.581, "median_bond_angstrom": 2.069}}, "largest_force_left_ev_angstrom": 0.024, "structure_from_learned_potential": {"lattice_angstrom": [[11.424, 0.0, 0.0], [0.0, 11.424, 0.0], [0.0, 0.0, 11.424]], "sites_fractional": [["O", 0.7501, 0.3492, 0.2765], ["N", 0.4961, 0.4938, 0.4026], ["Be", 0.6917, 0.2662, 0.7253], ["N", 0.7371, 0.7571, 0.5883], ["Mg", 0.0463, 0.986, 0.9799], ["N", 0.4827, 0.3913, 0.1612], ["Be", 0.9241, 0.6417, 0.1903], ["Be", 0.4894, 0.6114, 0.6474], ["Be", 0.9791, 0.5736, 0.955], ["Be", 0.9923, 0.8523, 0.3318], ["Be", 0.3907, 0.1549, 0.5117], ["O", 0.3448, 0.5982, 0.1539], ["O", 0.4681, 0.5249, 0.9592], ["O", 0.3155, 0.8447, 0.4961], ["Mg", 0.8706, 0.0549, 0.1247], ["Mg", 0.4184, 0.2237, 0.1385], ["N", 0.1694, 0.7227, 0.6354], ["O", 0.7572, 0.0095, 0.2413], ["Mg", 0.0906, 0.0249, 0.4885], ["Mg", 0.6178, 0.4041, 0.5227], ["O", 0.0543, 0.3703, 0.2087], ["O", 0.4101, 0.1365, 0.3774], ["O", 0.5481, 0.847, 0.4529], ["Be", 0.0902, 0.6296, 0.3483], ["Be", 0.5119, 0.445, 0.2798], ["Mg", 0.6422, 0.3096, 0.1527], ["Mg", 0.858, 0.9026, 0.6063], ["O", 0.7213, 0.6213, 0.7953], ["O", 0.93, 0.788, 0.2261], ["Be", 0.4426, 0.8093, 0.5211], ["Be", 0.6545, 0.0889, 0.2595], ["O", 0.6956, 0.9826, 0.5895], ["Be", 0.5512, 0.6397, 0.9698], ["O", 0.4777, 0.9687, 0.959], ["N", 0.4152, 0.8324, 0.2367], ["O", 0.2053, 0.2166, 0.0008], ["Mg", 0.3245, 0.545, 0.335], ["Mg", 0.0269, 0.2739, 0.3409], ["O", 0.0597, 0.6028, 0.2191], ["Mg", 0.8676, 0.4183, 0.551], ["O", 0.3039, 0.0984, 0.183], ["Be", 0.0677, 0.4851, 0.1493], ["Mg", 0.1618, 0.4466, 0.8546], ["O", 0.2586, 0.5915, 0.8734], ["Mg", 0.3132, 0.4027, 0.6564], ["Mg", 0.0598, 0.2581, 0.0845], ["O", 0.9805, 0.6446, 0.8314], ["O", 0.2882, 0.1472, 0.8174], ["Mg", 0.7799, 0.8532, 0.3011], ["O", 0.871, 0.5609, 0.652], ["O", 0.8851, 0.9321, 0.9961], ["Be", 0.2851, 0.1563, 0.6852], ["Be", 0.411, 0.3825, 0.4549], ["Mg", 0.9496, 0.1835, 0.763], ["O", 0.9897, 0.8608, 0.7306], ["Be", 0.4321, 0.5064, 0.0947], ["O", 0.0617, 0.0733, 0.8343], ["O", 0.3203, 0.7916, 0.0284], ["Be", 0.748, 0.3814, 0.8722], ["Be", 0.6528, 0.8595, 0.5408], ["N", 0.6517, 0.735, 0.2914], ["O", 0.8066, 0.2649, 0.8186], ["O", 0.8783, 0.1976, 0.4089], ["O", 0.5769, 0.1479, 0.1661], ["N", 0.9452, 0.0836, 0.611], ["Mg", 0.1258, 0.4723, 0.4966], ["O", 0.1505, 0.4695, 0.671], ["Be", 0.7992, 0.2301, 0.9605], ["Be", 0.742, 0.6339, 0.6493], ["O", 0.3248, 0.3741, 0.8484], ["Be", 0.0403, 0.0074, 0.7112], ["Be", 0.1984, 0.099, 0.0897], ["Mg", 0.7776, 0.5197, 0.0461], ["Be", 0.7676, 0.2431, 0.3526], ["Mg", 0.6249, 0.6345, 0.4368], ["N", 0.6033, 0.1506, 0.7396], ["O", 0.765, 0.5142, 0.4415], ["Be", 0.2292, 0.7366, 0.5137], ["O", 0.1077, 0.9264, 0.3342], ["O", 0.2204, 0.9989, 0.9883], ["Mg", 0.4456, 0.0791, 0.8225], ["Be", 0.3689, 0.5112, 0.8554], ["Be", 0.3756, 0.7366, 0.1459], ["O", 0.6416, 0.6207, 0.0668], ["Be", 0.1911, 0.2705, 0.483], ["Be", 0.2366, 0.8661, 0.9373], ["Be", 0.7794, 0.4759, 0.3135], ["O", 0.0949, 0.8101, 0.947], ["Mg", 0.755, 0.1318, 0.5324], ["O", 0.6141, 0.5552, 0.6199], ["Be", 0.433, 0.8417, 0.9119], ["O", 0.0148, 0.5929, 0.4533], ["Mg", 0.3778, 0.9513, 0.1053], ["Mg", 0.0455, 0.6065, 0.6678], ["Be", 0.5082, 0.1745, 0.6399], ["Be", 0.318, 0.2502, 0.9119], ["Be", 0.7861, 0.9867, 0.9241], ["N", 0.3935, 0.0835, 0.6305], ["Mg", 0.9526, 0.7957, 0.0575], ["O", 0.0869, 0.5038, 0.0098], ["Be", 0.6702, 0.028, 0.7203], ["O", 0.8049, 0.5661, 0.2178], ["Mg", 0.6582, 0.7844, 0.7874], ["O", 0.5273, 0.7452, 0.8906], ["O", 0.3213, 0.8591, 0.8194], ["O", 0.0363, 0.3299, 0.7923], ["O", 0.911, 0.848, 0.4389], ["O", 0.7421, 0.3013, 0.5945], ["O", 0.2151, 0.6764, 0.3857], ["Mg", 0.8678, 0.6755, 0.4801], ["Be", 0.104, 0.0562, 0.2729], ["Be", 0.5265, 0.1986, 0.4124], ["O", 0.7545, 0.1048, 0.9905], ["Be", 0.1064, 0.8391, 0.658], ["Be", 0.0219, 0.7751, 0.8344], ["Mg", 0.5274, 0.3626, 0.9279], ["O", 0.9245, 0.2703, 0.9928], ["Be", 0.5338, 0.811, 0.3121], ["Mg", 0.3089, 0.6942, 0.7464], ["O", 0.8626, 0.4713, 0.8901], ["O", 0.2145, 0.2514, 0.6245], ["O", 0.1501, 0.9663, 0.6353], ["Be", 0.187, 0.1099, 0.895], ["O", 0.4511, 0.2131, 0.9654], ["Be", 0.0949, 0.3392, 0.6611], ["O", 0.6365, 0.3971, 0.793], ["N", 0.1616, 0.1525, 0.3795], ["O", 0.6539, 0.1654, 0.38], ["N", 0.2728, 0.3961, 0.4469], ["Mg", 0.3137, 0.9257, 0.6545], ["O", 0.4546, 0.7385, 0.6342], ["Be", 0.2897, 0.1318, 0.3172], ["O", 0.7027, 0.3484, 0.0007], ["O", 0.7225, 0.9427, 0.8148], ["Be", 0.9363, 0.35, 0.8824], ["O", 0.9077, 0.6387, 0.0482], ["Mg", 0.2153, 0.6421, 0.0253], ["Mg", 0.5846, 0.0938, 0.004], ["N", 0.0534, 0.0844, 0.1442], ["Mg", 0.2699, 0.846, 0.3327], ["N", 0.4853, 0.2747, 0.5298], ["N", 0.0252, 0.3252, 0.5278], ["O", 0.4103, 0.5349, 0.7189], ["Be", 0.9557, 0.2011, 0.5276], ["Be", 0.8582, 0.5767, 0.7927], ["Be", 0.6854, 0.6531, 0.1894], ["Be", 0.6389, 0.5201, 0.7493]]}, "structure_after_r2scan": {"lattice_angstrom": [[11.416, -0.121, -0.252], [-0.121, 11.378, 0.012], [-0.252, 0.012, 11.449]], "sites_fractional": [["O", 0.7517, 0.3349, 0.2635], ["N", 0.491, 0.4896, 0.3985], ["Be", 0.6976, 0.2556, 0.7191], ["N", 0.7714, 0.7489, 0.5479], ["Mg", 0.0406, 0.9865, 0.9786], ["N", 0.47, 0.3841, 0.1592], ["Be", 0.9377, 0.6368, 0.1933], ["Be", 0.4906, 0.6205, 0.6585], ["Be", 0.9783, 0.5714, 0.9575], ["Be", 0.0114, 0.8637, 0.3249], ["Be", 0.3858, 0.1496, 0.514], ["O", 0.3454, 0.5982, 0.1546], ["O", 0.4651, 0.5231, 0.9647], ["O", 0.3332, 0.8398, 0.5125], ["Mg", 0.8704, 0.063, 0.1205], ["Mg", 0.3962, 0.224, 0.1175], ["N", 0.1716, 0.7326, 0.6377], ["O", 0.753, 0.0185, 0.2312], ["Mg", 0.0715, 0.0219, 0.4787], ["Mg", 0.6135, 0.4005, 0.5211], ["O", 0.0549, 0.3687, 0.2103], ["O", 0.4068, 0.1116, 0.3871], ["O", 0.5546, 0.8096, 0.4598], ["Be", 0.0974, 0.6392, 0.348], ["Be", 0.4967, 0.4369, 0.2783], ["Mg", 0.6269, 0.3063, 0.1468], ["Mg", 0.8691, 0.9017, 0.5894], ["O", 0.7315, 0.6409, 0.7771], ["O", 0.9382, 0.7814, 0.2358], ["Be", 0.4594, 0.8096, 0.5457], ["Be", 0.6437, 0.0857, 0.2534], ["O", 0.6965, 0.9678, 0.5882], ["Be", 0.5507, 0.6345, 0.9865], ["O", 0.4739, 0.972, 0.9657], ["N", 0.4321, 0.8278, 0.243], ["O", 0.2202, 0.2237, 0.0101], ["Mg", 0.3229, 0.5475, 0.3393], ["Mg", 0.0198, 0.2672, 0.3379], ["O", 0.0747, 0.6029, 0.2181], ["Mg", 0.8629, 0.4133, 0.555], ["O", 0.3, 0.0924, 0.1894], ["Be", 0.0741, 0.4834, 0.1509], ["Mg", 0.1565, 0.4516, 0.8514], ["O", 0.2554, 0.5944, 0.8815], ["Mg", 0.3046, 0.4138, 0.6537], ["Mg", 0.0672, 0.262, 0.0816], ["O", 0.9842, 0.6442, 0.8344], ["O", 0.28, 0.1494, 0.817], ["Mg", 0.794, 0.8707, 0.3024], ["O", 0.8744, 0.5516, 0.6577], ["O", 0.8794, 0.93, 0.9992], ["Be", 0.2758, 0.1601, 0.6848], ["Be", 0.405, 0.3801, 0.4548], ["Mg", 0.9436, 0.1848, 0.7657], ["O", 0.9903, 0.8605, 0.7302], ["Be", 0.4233, 0.5015, 0.095], ["O", 0.0573, 0.0756, 0.8348], ["O", 0.3166, 0.7987, 0.0385], ["Be", 0.7427, 0.3864, 0.8709], ["Be", 0.6694, 0.8418, 0.534], ["N", 0.677, 0.7335, 0.2984], ["O", 0.8027, 0.2706, 0.8184], ["O", 0.8735, 0.1869, 0.4068], ["O", 0.5603, 0.1421, 0.1614], ["N", 0.9376, 0.0877, 0.6154], ["Mg", 0.1155, 0.4734, 0.4898], ["O", 0.1427, 0.4762, 0.6672], ["Be", 0.7967, 0.2323, 0.9593], ["Be", 0.781, 0.654, 0.6433], ["O", 0.3223, 0.3793, 0.8416], ["Be", 0.0358, 0.0142, 0.7079], ["Be", 0.1978, 0.0963, 0.0908], ["Mg", 0.7854, 0.5079, 0.0559], ["Be", 0.7633, 0.2295, 0.3451], ["Mg", 0.6202, 0.6303, 0.4446], ["N", 0.6076, 0.1436, 0.7331], ["O", 0.7567, 0.4946, 0.4374], ["Be", 0.2349, 0.7395, 0.5195], ["O", 0.1342, 0.9239, 0.32], ["O", 0.2159, 0.0038, 0.9875], ["Mg", 0.4388, 0.0791, 0.8226], ["Be", 0.3645, 0.5176, 0.8586], ["Be", 0.3792, 0.737, 0.1502], ["O", 0.6517, 0.6091, 0.0757], ["Be", 0.189, 0.2719, 0.483], ["Be", 0.2333, 0.8712, 0.9452], ["Be", 0.78, 0.4582, 0.312], ["O", 0.0906, 0.8129, 0.9532], ["Mg", 0.7522, 0.1242, 0.5333], ["O", 0.598, 0.5564, 0.6109], ["Be", 0.4271, 0.8434, 0.9274], ["O", 0.0125, 0.6036, 0.4435], ["Mg", 0.3939, 0.955, 0.1207], ["Mg", 0.0414, 0.615, 0.658], ["Be", 0.5055, 0.1739, 0.6401], ["Be", 0.3178, 0.2544, 0.904], ["Be", 0.7772, 0.9824, 0.9256], ["N", 0.3858, 0.0877, 0.6381], ["Mg", 0.9506, 0.7954, 0.0629], ["O", 0.0868, 0.5003, 0.0117], ["Be", 0.6671, 0.0172, 0.7167], ["O", 0.8214, 0.5606, 0.2319], ["Mg", 0.6282, 0.782, 0.798], ["O", 0.5204, 0.7447, 0.9181], ["O", 0.316, 0.8623, 0.828], ["O", 0.0299, 0.3348, 0.7898], ["O", 0.9368, 0.9063, 0.4238], ["O", 0.7394, 0.2952, 0.5939], ["O", 0.223, 0.6809, 0.3927], ["Mg", 0.8484, 0.6553, 0.4166], ["Be", 0.1157, 0.0564, 0.2673], ["Be", 0.5212, 0.1857, 0.413], ["O", 0.7524, 0.1052, 0.9861], ["Be", 0.1036, 0.8454, 0.659], ["Be", 0.021, 0.7763, 0.8367], ["Mg", 0.5248, 0.3694, 0.9124], ["O", 0.9259, 0.2717, 0.9908], ["Be", 0.5513, 0.7985, 0.3163], ["Mg", 0.3029, 0.6995, 0.7589], ["O", 0.8598, 0.4752, 0.8936], ["O", 0.2078, 0.2578, 0.6259], ["O", 0.1427, 0.9736, 0.631], ["Be", 0.185, 0.1064, 0.8939], ["O", 0.4547, 0.2174, 0.9516], ["Be", 0.0887, 0.343, 0.6571], ["O", 0.6359, 0.4147, 0.7901], ["N", 0.1607, 0.1539, 0.3811], ["O", 0.6468, 0.1568, 0.3774], ["N", 0.2673, 0.4011, 0.4519], ["Mg", 0.3051, 0.9281, 0.6588], ["O", 0.4907, 0.7576, 0.6681], ["Be", 0.2887, 0.1277, 0.3222], ["O", 0.7002, 0.3456, 0.9986], ["O", 0.7084, 0.9344, 0.8182], ["Be", 0.9314, 0.3525, 0.8798], ["O", 0.912, 0.6342, 0.0536], ["Mg", 0.2113, 0.6452, 0.031], ["Mg", 0.5842, 0.0977, 0.0014], ["N", 0.0544, 0.0861, 0.1398], ["Mg", 0.294, 0.8503, 0.3436], ["N", 0.4814, 0.2688, 0.524], ["N", 0.0168, 0.3271, 0.5234], ["O", 0.3982, 0.5529, 0.7209], ["Be", 0.949, 0.2012, 0.5276], ["Be", 0.8622, 0.5777, 0.7943], ["Be", 0.7004, 0.65, 0.1957], ["Be", 0.6532, 0.5318, 0.7323]]}, "run_times": ["r²SCAN and HSE06 on the channel in our DFT code, 2 runs (3 to 12 atoms): 8 to 30 s each on 16 vCPUs (AMD EPYC, Intel Xeon).", "melt, quench and vibrations of the glass with PET-MAD, 6 runs (147 atoms): 3,149 to 3,360 s each on 4 vCPUs (AMD EPYC).", "r²SCAN relaxation of the glass in our DFT code, 6 runs (147 atoms): 102 to 812 s each on 16 vCPUs (AMD EPYC, Intel Xeon).", "levels of the glass in our DFT code, once with HSE06 and twice with dielectric-dependent PBE0, 6 runs (147 atoms): 258 to 689 s each on 16 vCPUs (AMD EPYC, Intel Xeon).", "melt and quench of the film with PET-MAD, 16 runs (174 atoms): 2,611 to 4,003 s each on 4 vCPUs (AMD EPYC).", "relaxation of the sheet on the film with PET-MAD and D3, 16 runs (210 atoms): 623 to 987 s each on 4 vCPUs (AMD EPYC).", "r²SCAN+rVV10 relaxation of the stack in our DFT code, 16 runs (210 atoms): 82 to 425 s each on 16 vCPUs (AMD EPYC, Intel Xeon)."]}